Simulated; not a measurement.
{"property": "capture of carriers at a defect's level", "host": "zinc-blende GaAs", "formula": "GaAs", "space_group": "F-43m", "defect": "Zn on a site of Ga next to a vacancy of Ga", "symbol": "Zn_Ga–v_Ga", "level": "(0/-1)", "method": "Every value is calculated by DFT, and not measured, in our plane-wave PAW DFT code. Each is under its method's name: the screened hybrid HSE06; DD-r²SCAN, which is r²SCAN with a share of 1/ε∞ = 0.086 of unscreened exact exchange; the middle-range hybrid HISS; or plain r²SCAN, whose gap is too narrow. The cell has 216 sites, on r²SCAN's lattice, with one mean-value k-point and smooth cutoffs centred on 300 eV (HSE06 and HISS) and 360 eV (DD-r²SCAN and r²SCAN). The defect's runs and the band edges take large frozen cores for As. Each charge's start came from a search of many sites, shapes and spins in r²SCAN and HSE06, on an earlier build. HSE06 relaxed those starts. To find two states that a downhill path joins, one charge's structure is then given the other charge and relaxed. Each method relaxed both states at those spins, and followed each along the line through the minima, with closed shells kept unpolarised. Lower electronic states were searched for at both minima's structures, and not at the other points. The points take a looser SCF tolerance than the default, which moved a test's energy by under 0.2 meV. Where the carrier leaves its orbital on the defect, the difference of the two curves is extended as a straight line. Levels have Kumagai and Oba's correction (Phys. Rev. B 89, 195205), and count from that method's own band edges. The ions beyond the cell are added, as a second vibration that a point charge displaces, to the relaxation energies, Huang–Rhys factors, light, barriers and cross-sections. Cross-sections follow Alkauskas, Yan and Van de Walle (Phys. Rev. B 90, 075202), on each method's anharmonic curves. All take HSE06's electron–phonon coupling with the bands within 26 meV of the edge, uncorrected for the cell's charge, and a point charge's Sommerfeld factor at HSE06's harmonic mean mass. That analysis is by our own code. There is no spin–orbit coupling, dispersion term, vibrational entropy or narrowing of the gap by vibrations.", "lab_check": {"result": "This kind missed most of the marks that were set before it was compared with measurements. Only its levels passed. The figures are HSE06's, mostly for Si, Ge and GaN, and no gate oxide or silicon nitride was checked.", "levels": "Passed in HSE06 and DD-r²SCAN, and missed in the other two. 55 of 57 were found, and missed by 0.13 eV on average (10% of the gap), and by up to 0.67. DD-r²SCAN's missed by 0.13, HISS's by 0.18 and r²SCAN's by 0.28. Differences within a host missed by 0.14 eV, which is 90% of their mean size, though those over 0.2 eV had the right sign in 93% of pairs. The only three in oxides (Ga₂O₃ and ZnO) were all about 0.4 eV too shallow (34 to 71% of their depth). HSE06's gaps of GaN and AlN are 8% too narrow, and the other hybrids' 5 to 16% too wide. Oxides' gaps may be further off.", "relaxation_energies": "Missed. 20 were too large by 0.17 eV on average (53% of the measured mean), as an offset and not a factor, and the other hybrids' were larger still. In GaN about 0.07 eV of that comes from how the measured ones are defined. Changes within a host were good to 28%, and those over 0.1 eV had the right sign in 96% of pairs. Ten phonon energies were 37% too low, largely as they leave out the ions beyond the cell.", "light": "Missed. All 16 energies were too low, by 0.45 eV on average (17%; DD-r²SCAN's missed by 12% and HISS's by 11%) and by up to 1.3 in ZnO, though changes over 0.2 eV within a host all had the right sign. Ten widths in GaN were within 11% on average, but their order was unreliable.", "cross_sections": "Missed badly. 30 of 44 got a value. The 16 that release under three times their relaxation energy were off by a median factor of 10, and by up to 10⁵. The other 14 were off by a median factor of about 6,000, and by up to 10¹⁰ or more, nearly all too low, as were all 7 at attractive centres.", "barriers": "Missed. The cross-sections' own had a value for only 11, which missed by 0.02 eV on average, or as much as their size. Of the 16 classical barriers on the curves, 8 were under 0.1 eV, and the rest were 0.12 to 2.3 eV. So a high barrier or a small cross-section here doesn't show that the real capture is slow."}, "known_error": "A random sample, of 69 levels of 25 defects, was repeated in HSE06 in a cell about twice as large, at one k-point. In gaps over 2 eV the levels moved by 0.3% of the gap on average, the relaxation energies by 1.5% of their mean and the barriers by 5% of theirs. In narrower gaps those were 1.3%, 7% and 27%, the last mostly in a few cases. Cross-sections typically moved under twofold, but at worst by over 10⁵ (in Ge). By the later, fuller set of those repeats, about one in nine distances between the minima, and one in seven Huang–Rhys factors, moved by 10% or more. Searching 26 crossings in all coordinates changed their barriers by about 20% of their mean, and lowered 5 by over 0.1 eV. In a small cell, VASP's HSE06 repeated 172 sums of the two relaxation energies to 0.3% of their mean in the wider gaps, and to 0.5% in the narrower. In one more it ended in another electronic state, and was 55% higher. A barrier that rests on an extended curve is rough. Searching 61 defects again, with three times the random moves, found a lower state at 7 of their 183 stable charges (4%).", "definitions": "Q is the mass-weighted distance along the straight line from the higher charge's minimum (x = 0) to the lower's (x = 1). A charge's relaxation energy is its energy at the other's structure above its own minimum. Its phonon energy is from the cell's curvature along Q about that minimum, and its Huang–Rhys factor counts the phonons in its relaxation. A barrier on the curves is the least classical energy at which the two states meet, with the carrier at its band's edge. Tunnelling or a crossing off the line can make a real activation energy far lower, and a repulsive centre's field adds to it. Marcus's is (released − λ)²/4λ, for the mean relaxation energy λ, where the two are within twofold. A capture is inverted if it releases more than the final charge's relaxation energy. Light's energies are vertical ones, between the level and that band's edge. They're given where they lie in the gap and both charges keep the carrier on the defect, and don't show that it glows. A width is at half height, for a Gaussian. It takes one vibration along the line for all those in the cell, and so is narrower than they would give wherever soft and stiff ones both take part. A cross-section is for direct capture by many phonons alone, into one final structure, and is the coefficient over √(3kT/m), with the density-of-states mass. It leaves out capture through excited or hydrogen-like states, other vibrations, Auger capture and light, so a real one can be far larger. The carrier is taken to be in its band, though many oxides trap holes by themselves. A host's atom between the sites, with an empty site beside it, has sometimes just swung aside by about 1 Å, with its bonds whole. A small v is a vacancy.", "notes_with_values_in_HSE06_unless_they_name_another_method": ["Some of these results are doubtful; see the notes after them."], "band_gap_eV": {"HSE06": 1.35, "DD-r²SCAN": 1.35, "HISS": 1.72, "r²SCAN": 0.96}, "level_above_valence_band_eV": {"HSE06": 0.48, "DD-r²SCAN": 0.46, "HISS": 0.74, "r²SCAN": 0.19}, "distance_between_the_minima_u½Å": {"HSE06": 12.78, "DD-r²SCAN": 13.53, "HISS": 14.28, "r²SCAN": 13.23}, "longest_move_of_an_atom_Å": {"HSE06": 1.23, "DD-r²SCAN": 1.34, "HISS": 1.4, "r²SCAN": 1.32}, "part_of_each_relaxation_energy_from_ions_beyond_the_cell_eV": 0.01, "states": [{"charge": 0, "net_spin_μB": 2, "structure_in_HSE06": "One As lies 0.30 Å from a 4-fold site of Ga, with 3 As at 2.49 to 2.52 Å. One Zn lies 0.32 Å from a 4-fold site of Ga, with 3 As at 2.39 to 2.40 Å. A 4-fold site of As is empty, 2.16 Å from the As and 2.77 Å from the Zn. Those two atoms are 4.07 Å apart.", "relaxation_is_a_rough_one_from_an_extended_curve_in": "DD-r²SCAN and r²SCAN", "relaxation_energy_eV": {"HSE06": 0.47, "DD-r²SCAN": 0.43, "HISS": 0.62, "r²SCAN": 0.32}, "phonon_energy_meV": {"HSE06": 12, "DD-r²SCAN": 13, "HISS": 15, "r²SCAN": 12}, "Huang_Rhys_factor": {"HSE06": 37.0, "DD-r²SCAN": 32.0, "HISS": 40.0, "r²SCAN": 26.0}}, {"charge": -1, "net_spin_μB": 1, "structure_in_HSE06": "One As lies between the sites, with 2 Ga at 2.54 to 2.61 Å and 2 As at 2.63 to 3.27 Å. One Zn lies 0.36 Å from a 4-fold site of Ga, with 3 As at 2.39 to 2.40 Å. A 4-fold site of As is empty, 1.05 Å from the As and 2.82 Å from the Zn. A 4-fold site of Ga is empty, 1.53 Å from the As and 4.29 Å from the Zn. The two empty sites are 2.45 Å apart. Those two atoms are 3.58 Å apart.", "relaxation_energy_eV": {"HSE06": 0.59, "DD-r²SCAN": 0.68, "HISS": 0.7, "r²SCAN": 0.65}, "phonon_energy_meV": {"HSE06": 14, "DD-r²SCAN": 15, "HISS": 16, "r²SCAN": 14}, "Huang_Rhys_factor": {"HSE06": 40.0, "DD-r²SCAN": 45.0, "HISS": 43.0, "r²SCAN": 45.0}}], "electron_capture": {"reaction": "Zn_Ga–v_Ga(0) + e⁻ → Zn_Ga–v_Ga(-1)", "centre": "neutral", "energy_released_eV": {"HSE06": 0.87, "DD-r²SCAN": 0.89, "HISS": 0.98, "r²SCAN": 0.77}, "barrier_on_the_curves_eV": {"HSE06": "not found, as the level stops moving", "DD-r²SCAN": 0.41, "HISS": 0.72, "r²SCAN": 0.11}, "Marcus's_barrier_eV": {"HSE06": 0.05, "DD-r²SCAN": 0.05, "HISS": 0.04}, "emitted_light_eV": {"HSE06": 0.28, "DD-r²SCAN": 0.22, "HISS": 0.28, "r²SCAN": 0.12}, "its_width_at_0_K_eV": {"HSE06": 0.07, "DD-r²SCAN": 0.07, "HISS": 0.07, "r²SCAN": 0.07}, "absorbed_light_that_frees_the_carrier_eV": {"HSE06": 1.33, "HISS": 1.59}, "doubts_on_the_cross_section": "In DD-r²SCAN, HISS and r²SCAN the curves cross close to the minimum at which the coupling was taken, where a coupling that is linear in the move vanishes, so the cross-section may be off tenfold or more, mostly by being too small.", "direct_multiphonon_cross_section_at_300_K_cm²": {"DD-r²SCAN": 1.1e-18, "HISS": 2.2e-20, "r²SCAN": 1.2e-16}, "its_range_among_the_hybrids_in_decades": 1.7, "in_HSE06": {"coupling_eV_per_u½Å": 0.016, "coupling_taken_at": "Zn_Ga–v_Ga(0)", "Sommerfeld_factor_at_300_K": 1.0}}, "hole_capture": {"reaction": "Zn_Ga–v_Ga(-1) + h⁺ → Zn_Ga–v_Ga(0)", "centre": "attractive", "energy_released_eV": {"HSE06": 0.48, "DD-r²SCAN": 0.46, "HISS": 0.74, "r²SCAN": 0.19}, "barrier_rests_on_an_extended_curve_in": "DD-r²SCAN, HISS and r²SCAN", "barrier_on_the_curves_eV": {"HSE06": 0.0, "DD-r²SCAN": 0.0, "HISS": 0.07, "r²SCAN": 0.07}, "Marcus's_barrier_eV": {"HSE06": 0.0, "DD-r²SCAN": 0.0, "HISS": 0.0}, "emitted_light_eV": {"HISS": 0.12}, "its_width_at_0_K_eV": {"HISS": 0.08}, "absorbed_light_that_frees_the_carrier_eV": {"HSE06": 1.07, "DD-r²SCAN": 1.13, "HISS": 1.44, "r²SCAN": 0.84}, "doubts_on_the_cross_section": "A value over 7.3e-14 cm² passes what s-wave scattering allows at 300 K, so it only shows that the capture is very fast.", "direct_multiphonon_cross_section_at_300_K_cm²": {"HSE06": 6.5e-13, "DD-r²SCAN": 6.6e-13, "HISS": 7.6e-14, "r²SCAN": 3.8e-14}, "its_range_among_the_hybrids_in_decades": 0.9, "in_HSE06": {"coupling_eV_per_u½Å": 0.0063, "coupling_taken_at": "Zn_Ga–v_Ga(0)", "Sommerfeld_factor_at_300_K": 4.5, "coefficient_at_300_K_cm³_per_s": 9.9e-06, "cross_section_cm²": {"150 K": 1.5e-12, "450 K": 3.7e-13}, "its_activation_energy_near_300_K_eV": -0.03}}, "agreement_between_methods": {"the_level_lies": {"in the gap's lower half": "HSE06, DD-r²SCAN, HISS and r²SCAN"}, "the_lower_barrier_on_the_curves_is": {"the hole's": "DD-r²SCAN and HISS", "neither, within 0.05 eV or both too high": "r²SCAN"}, "the_electron's_capture_is": {"inverted": "HSE06, DD-r²SCAN, HISS and r²SCAN"}, "the_hole's_capture_is": {"inverted": "HSE06, DD-r²SCAN and HISS", "not inverted": "r²SCAN"}, "range_of_λ_among_the_hybrids_as_percent_of_its_mean": 23}, "atoms_in_HSE06": {"orbital_that_takes_the_carrier": "By Löwdin's projections at x = 0.5 and one k-point, which can make like atoms differ, it has 23% on Ga2 (mostly p), 19% on As7 (mostly p) and 12% on As1 (mostly p), and 13% on the half of the atoms that is furthest from the defect.", "bonds_and_near_distances_that_change_most_Å_from_0_to_-1": ["As1–Ga2 3.632 → 2.535", "Ga1–As1 3.632 → 2.614", "As1–As6 2.514 → 3.268", "As7–As1 2.519 → 3.272", "As5–Ga3 2.488 → 2.631", "As5–As1 2.487 → 2.625"], "columns": "atom | place at x = 0, in Å from the defect's middle | move to x = 1, in Å | moments at x = 0 and 1, in μB | Bader charges likewise", "nearest_atoms": ["As1 | 1.38 0.29 -1.37 | -0.48 -0.97 0.59 | 0.08 0.11 | 0.10 -0.31", "Zn1 | -1.50 0.64 1.49 | 0.00 0.09 -0.02 | 0.03 0.00 | 0.59 0.59", "Ga1 | -1.23 -2.23 -1.46 | 0.16 0.03 -0.13 | 0.41 0.05 | 0.55 0.74", "Ga2 | 1.48 -2.25 1.23 | 0.14 -0.01 -0.16 | 0.41 0.01 | 0.56 0.73", "As2 | -2.73 -1.00 2.72 | 0.02 0.05 -0.02 | 0.01 0.00 | -0.82 -0.82", "As3 | -2.71 1.88 -0.16 | 0.01 0.06 -0.04 | 0.01 0.00 | -0.82 -0.82", "As4 | 0.16 1.88 2.70 | 0.01 0.03 0.01 | 0.00 0.00 | -0.82 -0.82", "As5 | 2.92 -0.89 -2.92 | -0.23 -0.14 0.25 | 0.01 0.01 | -0.59 -0.57", "As6 | 2.93 1.87 -0.18 | -0.05 -0.03 0.04 | 0.05 0.38 | -0.60 -0.59", "As7 | 0.18 1.87 -2.93 | 0.10 -0.07 0.09 | 0.05 0.01 | -0.61 -0.69", "Ga3 | 4.37 0.53 -4.37 | -0.19 -0.02 0.17 | 0.00 0.00 | 0.81 0.80"]}, "curves_in_HSE06": {"columns": "x | Q in u½Å | the cell's energy in eV above its own minimum, of Zn_Ga–v_Ga(0) | of Zn_Ga–v_Ga(-1). Brackets mark a point that the curve leaves out, as one charge's electrons are changing their state there or before it, and a dash one that wasn't obtained.", "points": ["-0.79 | -10.04 | 2.452 | (3.179)", "-0.57 | -7.22 | 1.373 | 2.095", "-0.38 | -4.88 | 0.614 | 1.311", "-0.24 | -3.06 | 0.226 | 0.895", "0.00 | 0.00 | 0.000 | 0.572", "0.10 | 1.28 | 0.026 | 0.530", "0.20 | 2.56 | 0.087 | 0.510", "0.30 | 3.83 | 0.160 | 0.497", "0.40 | 5.11 | 0.232 | 0.479", "0.50 | 6.39 | 0.293 | 0.437", "0.60 | 7.67 | 0.338 | 0.353", "0.70 | 8.94 | 0.364 | 0.239", "0.80 | 10.22 | 0.380 | 0.124", "0.90 | 11.50 | 0.401 | 0.036", "1.00 | 12.78 | 0.452 | 0.000", "1.21 | 15.41 | (0.717) | 0.210", "1.34 | 17.10 | – | 0.630", "1.49 | 18.99 | – | 1.412", "1.64 | 20.96 | – | 2.583"]}, "host_crystal": {"primitive_cell_Å": ["2.8340 -2.8341 0.0000", "-2.8340 0.0000 -2.8340", "2.8340 2.8341 0.0000"], "supercell_matrix": [[3, 6, 3], [3, 0, 3], [3, 0, -3]], "nearest_image_Å": 17, "means_over_directions_in_r²SCAN": {"optical_permittivity": 11.67, "static_permittivity": 13.6, "mean_longitudinal_optical_phonon_meV": 36}, "masses_of_one_band_and_valley_in_HSE06": {"electron": {"density_of_states": 0.061, "harmonic_mean": 0.061}, "hole": {"density_of_states": 0.58, "harmonic_mean": 0.13}}}, "notes_on_the_results": {"notes_with_values_in_HSE06_unless_they_name_another_method": ["The search for starts, in HSE06 or r²SCAN, met a state well under its own lowest Zn_Ga–v_Ga(0), at this charge or another, in which the host had rearranged further or another defect had formed. That state wasn't taken as a start.", "In Zn_Ga–v_Ga(0) an atom has taken another's site.", "The search for starts, in HSE06 or r²SCAN, met a state well under its own lowest Zn_Ga–v_Ga(-1), at this charge or another, in which the host had rearranged further or another defect had formed. That state wasn't taken as a start.", "In r²SCAN the search's lowest Zn_Ga–v_Ga(-1) had a net spin of 3 μB, but that method's values here are at HSE06's spin.", "In HSE06 the level stops moving along the line before it reaches the conduction band. An excited state, which an extended curve may follow, or other motions could still take it there, so this doesn't show that electrons are captured slowly.", "In HSE06, DD-r²SCAN, HISS and r²SCAN an atom moves by over 0.6 Å, so one straight vibration describes the change only roughly.", "In this host bonds that should be equal can come out slightly unequal. "]}, "run_times": ["HSE06 relaxation and search for lower electronic states in our DFT code, 3 runs (215 atoms): 35 to 214 s each on one H100.", "HSE06 in our DFT code: both charges' relaxations, the points of both curves, and the searches for lower electronic states (215 atoms): 632 s on one H100.", "HSE06 relaxation of the perfect supercell, and band edges in the primitive cell, in our DFT code (216 atoms): 13 s on one H200.", "HSE06 electron–phonon couplings with the band edges in our DFT code (215 atoms): 226 s on one H100.", "DD-r²SCAN in our DFT code: both charges' relaxations, the points of both curves, and the searches for lower electronic states (215 atoms): 673 s on one H100.", "DD-r²SCAN relaxation of the perfect supercell, and band edges in the primitive cell, in our DFT code (216 atoms): 17 s on one H100.", "HISS in our DFT code: both charges' relaxations, the points of both curves, and the searches for lower electronic states (215 atoms): 817 s on one H100.", "HISS relaxation of the perfect supercell, and band edges in the primitive cell, in our DFT code (216 atoms): 24 s on one H100.", "r²SCAN in our DFT code: both charges' relaxations, the points of both curves, and the searches for lower electronic states (215 atoms): 5,217 s on 32 vCPUs (Intel Xeon 6975P-C).", "r²SCAN relaxation of the perfect supercell, and band edges in the primitive cell, in our DFT code (216 atoms): 34 s on 32 vCPUs (AMD EPYC)."]}